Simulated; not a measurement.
{"formula": "RbLiPbBr4", "space_group": "P2_1/m", "property": "refractive index and optical absorption", "method": {"name": "r²SCAN with spin–orbit coupling, by independent particles, with the shift that would give HSE06's gap without the coupling, and without excitons, local fields or phonons", "program": "dft", "known_error": "In our tests it missed 15 measured gaps of compounds of Tl, Pb or Bi by 0.4 eV on average, mostly too low, and eight refractive indices were 4% too high."}, "notes": ["Each transition is smeared by 0.1 eV, which limits how well an onset is placed.", "If this is a halide perovskite, its gap with the coupling is far too narrow: in our tests by 0.5 eV with germanium, and in static cubic cells by 1.1 to 2.1 with tin and 1.5 with lead.", "The remaining notes are on the crystal's structure and ground state.", "Without spin–orbit coupling, the gap in r²SCAN+rVV10 of a halide of Tl or Pb is typically about 10% too narrow.", "With spin–orbit coupling a gap in r²SCAN+rVV10 is usually too narrow, so it needn't be nearer the real one than the gap without."], "structure": {"cell": {"a": 6.964, "b": 7.247, "c": 9.237, "beta": 109.35}, "sites": [["Rb", "2e", 0.251, 0.25, 0.4401], ["Li", "2e", 0.7218, 0.25, 0.8155], ["Pb", "2e", 0.2707, 0.25, 0.9448], ["Br", "2e", 0.9198, 0.25, 0.6415], ["Br", "2e", 0.9374, 0.25, 0.0836], ["Br", "4f", 0.4782, 0.5071, 0.7747]], "relaxed_in": "r²SCAN+rVV10", "starting_structure": "a calculated one from the Alexandria database"}, "values": {"refractive_index_at_long_wavelengths": 1.97, "electronic_permittivity": 3.88, "refractive_index_at_589_nm": 2.06, "refractive_index_at_589_nm_by_polarisation": {"along b": 1.99, "at 32° from a": 2.07, "at 12° from c": 2.11}, "birefringence_at_long_wavelengths": 0.102, "birefringence_at_589_nm": 0.116, "abbe_number": 14, "onset_of_direct_absorption_at_1_per_μm_eV": 3.7, "onset_above_band_gap_eV": 0.05, "onset_of_direct_absorption_at_10_per_μm_eV": 3.75, "direct_absorption_at_589_nm_per_μm": 0, "efficiency_of_an_ideal_solar_cell_0.5_μm_thick_by_direct_absorption_percent": 0.5}, "ground_state": {"method": "r²SCAN+rVV10", "program": "dft", "energy_above_hull_meV_per_atom": 34, "magnetic_order": "none"}, "notes_on_the_results": {"notes": ["Every transition is moved up by 0.50 eV, which without the coupling would make the least direct gap 4.38 eV, as in HSE06. The coupling narrows r²SCAN's least direct gap by 0.68 eV, to 3.20 eV, which the shift makes 3.70 eV. It narrows r²SCAN's band gap by 0.66 eV, and the same change turns the 4.31 eV in HSE06 into 3.65 eV.", "All polarisations reach 1 per μm together, at 3.70 eV.", "Up to 11 eV, the mean ε₂, smoothed by 0.1 eV, has peaks of 3.6 at 4.6 eV and 4.8 at 6.4 eV.", "Without the coupling, by the same functional and shift, absorption would reach 1 per μm at 4.38 eV, which is 0.07 eV above its band gap of 4.31 eV; the spread between polarisations would be 0.21 eV; the index at 589 nm would be 2.00; the Abbe number would be 19.7; a film's efficiency would be 0.0%."]}, "run_times": {"this_property": ["r²SCAN single point (14 atoms, 24 k-points): 15 s on 4 vCPUs (Intel Xeon).", "r²SCAN single point (14 atoms, 100 k-points): 13 s on 16 vCPUs (Intel Xeon).", "r²SCAN single point with band energies, 2 runs (14 atoms, 24 k-points): 8 s (bands at 30 k-points) and 11 s (bands at 77 k-points) on 16 vCPUs (Intel Xeon).", "HSE06 single point with band energies (14 atoms, 18 k-points, bands at 8 k-points): 32 s on 16 vCPUs (Intel Xeon).", "r²SCAN+SOC single point with band energies (14 atoms, 24 k-points, with a search for the band edges over many further k-points): 12 s on 16 vCPUs (Intel Xeon).", "r²SCAN+SOC single point with independent-particle optics (14 atoms, 80 k-points, 640-point k-mesh for the optics, 262 bands): 14 min on 16 vCPUs (Intel Xeon).", "r²SCAN single point with independent-particle optics (14 atoms, 80 k-points, 640-point k-mesh for the optics, 131 bands): 1.7 min on 16 vCPUs (Intel Xeon).", "r²SCAN single point with independent-particle optics (14 atoms, 40 k-points, 131 bands, k·p interpolation between the k-points): 1.9 min on 4 vCPUs (Intel Xeon).", "Together these used 4.6 vCPU-hours."]}}